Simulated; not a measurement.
{"formula": "V2SeS3", "space_group": "Pm", "property": "magnetocrystalline anisotropy and orbital moments", "method": {"name": "r²SCAN with spin–orbit coupling, in the projected form, by second variation, summed by tetrahedra, without the spins' canting", "program": "dft", "known_error": "On 20 ferromagnetic metals in our tests, given their measured structures and orders, it had the measured easy direction for 16 and the anisotropy constant within a factor of two for 10, but another order can reverse its sign. r²SCAN has no unique form for spins that can tilt. On 60 random magnets with small cells, in the DFT code but with smearing, older PAW data and coarser k-meshes, the spin–orbit part in its multicollinear form, which we trust less, differed from the projected form's by a median of 21%, and had the other sign for 6."}, "notes": ["The anisotropy field is 2K/M, the magnetic hardness is √(K/μ₀M²), and the bound on the energy product is for a coercivity as large as that field.", "The anisotropy is for 0 K, and includes the dipolar energy. We haven't tested the orbital moments against measurements.", "An element's sites are numbered as they come in the structure.", "The remaining notes are on the crystal's structure and ground state.", "Without a U, r²SCAN+rVV10 can turn an insulating sulfide or selenide with moments into a metal, as r²SCAN did GaV₄S₈ in our tests, though most such metals had no gap in HSE06 either.", "r²SCAN+rVV10 can give a metal moments that are too large, or that the real one lacks, and can choose the wrong order."], "caution": "The crystal's structure or ground state is in some doubt; see the notes after the results.", "structure": {"cell": {"a": 5.782, "b": 3.266, "c": 5.821, "beta": 89.82}, "sites": [["V", "1a", 0, 0, 0], ["V", "1b", 0.459, 0.5, -0.0043], ["Se", "1a", 0.6515, 0, 0.7318], ["S", "1a", 0.315, 0, 0.2455], ["S", "1b", 0.1487, 0.5, 0.7452], ["S", "1b", 0.8107, 0.5, 0.2216]], "relaxed_in": "r²SCAN+rVV10", "starting_structure": "a calculated one from the Open Quantum Materials Database"}, "values": {"anisotropy_constant_MJ_per_m3": 0.26, "anisotropy_energy_meV_per_magnetic_atom": 0.089, "easy_axis": "b", "hard_axis": "[−0.48 0 1]", "direction_is_clear_of_the_k_point_error": true, "anisotropy_field_T": 3.0, "magnetic_hardness_parameter": 2.62, "bound_on_the_energy_product_kJ_per_m3": 9, "spin_magnetisation_T": 0.22, "orbital_moments_μB": {"spins along b": {"V1": -0.018, "V2": -0.017, "Se": 0.011, "S1": 0.002, "S2": 0.002, "S3": 0.004}, "spins along [1 0 0.47]": {"V1": -0.019, "V2": -0.017, "Se": 0.01, "S1": 0.002, "S2": 0.002, "S3": 0.002}}}, "ground_state": {"method": "r²SCAN+rVV10", "program": "dft", "energy_above_hull_meV_per_atom": 52, "magnetic_order": "ferromagnetic", "kind_of_order_is_decided_in_this_method": false}, "notes_on_the_results": {"notes": ["Spin–orbit coupling is added to the collinear state by second variation. In r²SCAN the spin moments within atomic spheres are V1 1.08, V2 1.05, Se −0.14, S1 −0.08, S2 −0.10, S3 −0.09 μB.", "The easiest direction is b. Spins along [1 0 0.47] cost 0.089 meV per magnetic atom more, and along [−0.48 0 1], the hardest, 0.224. The barrier between the first two is K = 0.260 MJ/m³, to within about 0.037 from the k-points and how they are summed.", "In meV per magnetic atom, the energy along [1 0 0.47] less that along b is made of +0.065 from spin–orbit coupling in second variation with smearing, +0.022 from removing the smearing and +0.002 from the dipolar fields between the atoms (without a sample's shape). Half the change in each element's spin–orbit energy is V −0.004, Se +0.052, S +0.014. That splits what two elements cause together equally between them, and would add up to the first part if second order were exact.", "Orbital moments are means over a site's atoms, projected on orthogonalised (Löwdin) atomic orbitals, in second variation, and positive where parallel to the atom's spin.", "The dipolar part is summed over the spin density of the run without spin–orbit coupling. It leaves out each atom's field on itself, taking an atom to be all the points that lie nearest to it.", "In its projected form, r²SCAN sees the spin density only along the direction that is being tested, so a tilt of the spins away from that direction has no exchange field. Symmetry lets the spins cant when they lie along some of these directions. The projected form leaves out the energy of that canting, which can exceed the whole anisotropy, and reverse its sign.", "The finest k-mesh has 3,456 points. The directions' energies are summed on it by tetrahedra, which have no smearing but converge more slowly with the k-mesh. The density, the spin and orbital moments and the elements' shares have a Gaussian smearing of 0.1 eV. The PAW data and the cutoff, of 495 eV, are the defaults of the DFT code.", "The remaining notes are on the crystal's structure and ground state.", "The magnetic order is undecided, since the lowest states are too close to rank with confidence."]}, "run_times": {"this_property": ["r²SCAN single point (6 atoms, 432 k-points, spin-polarised): 26 s on 4 vCPUs (Intel Xeon).", "NumPy and SciPy, dipolar sum over the spin density: 2 s on 4 vCPUs (Intel Xeon).", "r²SCAN single point with force-theorem magnetic anisotropy, continued from the converged state (6 atoms, 432 k-points, 3,456-point k-mesh for the non-self-consistent bands, spin-polarised): 4.8 min on 4 vCPUs (Intel Xeon).", "Together these used 21 vCPU-minutes."]}}